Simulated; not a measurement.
{"formula": "VOBr", "space_group": "Pmmn", "property": "phonon spectrum", "method": {"name": "harmonic phonons by finite displacements in r²SCAN+U+rVV10", "program": "The DFT code for the forces and phonopy 4.13 for the interpolation, with our own scripts for the force constants and sums", "known_error": "In our tests of r²SCAN on magnetic insulators, mostly with a U, the highest optical frequency at Γ, without any longitudinal shift, was typically 1% from the measured one and at worst 35% (17 crystals), and the entropy, which lacks the spins' part, up to 22% too low (4)."}, "notes": ["The force constants are from frozen waves at 8 distinct wavevectors, on a superlattice that is at least 6 Å across.", "Its magnetic state has less symmetry than its space group, as has any distortion that comes with it, which can split modes, and where it makes two kinds of one named point, the softer is listed.", "The LO–TO splitting is from Born charges and ε∞ found by perturbation theory with PBEsol+U, on the crystal as relaxed in PBEsol+U, with a U of 2.4 eV on V, so the longitudinal modes and the highest frequency are less sure than the rest.", "The optical frequencies at Γ are without the shift of the longitudinal modes.", "The sums over the modes are given whether or not the crystal survives to each temperature, and leave out anharmonicity, thermal expansion and the spins' part.", "An instability between the calculated wavevectors could be missed, as could a weak one to a uniform strain.", "The Debye temperature is that of a Debye spectrum with the same mean frequency, and can lie far from the usual one, which rests on the sound waves.", "The dispersion's lines are in the reciprocal axes of the conventional cell, and run from Γ up to the wave that doubles the primitive cell. A point with * is interpolated, which is least sure for the lowest branches, and can make a real mode imaginary. At ζ = 0 the longitudinal modes have their shift for that direction. On a superlattice under 10 Å across, a low mode with * can be off by half or more, as one was in our test of HfVGe. The moments make some equivalent directions unlike. Each line is only one of those, and its indices don't say which.", "Wavevectors q are in the reciprocal axes of the conventional cell.", "The remaining notes are on the crystal's structure and ground state.", "In our tests on oxides, the gap in r²SCAN with a U missed measured ones by 0.5 eV on average, and was about as often too wide as too narrow.", "r²SCAN+U+rVV10 can choose the wrong magnetic order, or give one to a crystal that really has none."], "caution": "Some of these results are doubtful; see the notes after them.", "values": {"has_imaginary_modes": false, "highest_frequency_cm-1": 710, "optical_frequencies_at_gamma_cm-1": [57, 74, 106, 142, 172, 236, 253, 255, 349, 359, 398, 450, 468, 496, 596], "highest_longitudinal_frequency_at_gamma_cm-1": 688, "frequencies_at_zone_boundary_cm-1": {"q = (0, 0, 1/2)": [23, 25, 38, 48, 76, 100, 134, 175, 236, 254, 262, 349, 359, 398, 450, 468, 538, 596], "q = (1/2, 0, 0)": [31, 31, 134, 134, 157, 157, 194, 194, 225, 225, 306, 306, 386, 386, 461, 461, 532, 532], "q = (1/2, 0, 1/2)": [31, 31, 138, 138, 152, 152, 194, 194, 227, 227, 304, 304, 387, 387, 463, 463, 532, 532], "q = (0, 1/2, 1/2)": [82, 82, 95, 95, 107, 107, 217, 217, 254, 254, 379, 379, 386, 386, 398, 398, 685, 685], "q = (1/2, 1/2, 1/2)": [84, 84, 146, 146, 157, 160, 236, 240, 242, 252, 351, 356, 360, 368, 388, 396, 665, 669], "q = (1/2, 1/2, 0)": [84, 84, 146, 147, 157, 160, 236, 240, 241, 250, 351, 356, 361, 368, 388, 397, 665, 669], "q = (0, 1/2, 0)": [89, 89, 95, 95, 101, 101, 217, 217, 253, 253, 379, 379, 387, 387, 398, 398, 684, 684]}, "dispersion_cm-1": {"(ζ, 0, 0)": {"ζ = 0": [0, 0, 0, 57, 74, 106, 142, 189, 236, 253, 255, 349, 359, 450, 464, 491, 496, 596], "ζ = 1/8*": [32, 34, 54, 72, 87, 120, 139, 198, 229, 245, 275, 336, 359, 448, 469, 483, 496, 591], "ζ = 1/4*": [38, 46, 74, 116, 129, 141, 144, 219, 220, 233, 303, 307, 362, 439, 456, 483, 497, 577], "ζ = 3/8*": [32, 37, 117, 126, 147, 165, 165, 214, 219, 238, 286, 318, 371, 410, 449, 480, 508, 557], "ζ = 1/2": [31, 31, 134, 134, 157, 157, 194, 194, 225, 225, 306, 306, 386, 386, 461, 461, 532, 532]}, "(0, ζ, 0)": {"ζ = 0": [0, 0, 0, 57, 76, 106, 142, 172, 236, 253, 255, 349, 359, 399, 450, 496, 596, 688], "ζ = 1/8*": [14, 35, 53, 64, 105, 115, 155, 175, 236, 250, 278, 347, 358, 397, 444, 479, 611, 698], "ζ = 1/4*": [43, 65, 72, 77, 103, 125, 183, 220, 237, 246, 323, 343, 364, 393, 428, 445, 637, 709], "ζ = 3/8*": [72, 84, 85, 89, 100, 116, 199, 232, 247, 254, 356, 366, 378, 391, 406, 416, 661, 703], "ζ = 1/2": [89, 89, 95, 95, 101, 101, 217, 217, 253, 253, 379, 379, 387, 387, 398, 398, 684, 684]}, "(0, 0, ζ)": {"ζ = 0": [0, 0, 0, 57, 74, 106, 142, 172, 236, 255, 259, 349, 359, 398, 450, 467, 530, 596], "ζ = 1/8*": [8, 9, 14, 56, 74, 105, 141, 173, 236, 255, 259, 349, 359, 398, 450, 467, 531, 596], "ζ = 1/4*": [15, 17, 26, 53, 75, 103, 138, 174, 236, 255, 260, 349, 359, 398, 450, 468, 534, 596], "ζ = 3/8*": [21, 22, 35, 50, 76, 101, 135, 175, 236, 254, 261, 349, 359, 398, 450, 468, 537, 596], "ζ = 1/2": [23, 25, 38, 48, 76, 100, 134, 175, 236, 254, 262, 349, 359, 398, 450, 468, 538, 596]}}, "density_of_states": {"bin_width_cm-1": 40, "percent_of_modes": [2, 9, 10, 13, 3, 10, 8, 4, 9, 10, 7, 3, 1, 1, 2, 3, 4, 1]}, "mean_frequency_cm-1": 279, "mean_frequency_by_element_cm-1": {"V": 270, "O": 446, "Br": 122}, "debye_temperature_of_the_mean_frequency_K": 536, "widest_gap_cm-1": 0, "zero_point_energy_meV_per_atom": 52.0, "vibrational_free_energy_meV_per_atom": {"50 K": 52, "100 K": 49, "200 K": 35, "298 K": 13, "600 K": -94, "1000 K": -292}, "vibrational_entropy_J_per_K_mol_atoms": {"50 K": 2.8, "100 K": 8.0, "200 K": 17.8, "298 K": 25.5, "600 K": 41.3, "1000 K": 53.6}, "isochoric_heat_capacity_J_per_K_mol_atoms": {"50 K": 4.9, "100 K": 10.6, "200 K": 17.7, "298 K": 20.9, "600 K": 23.7, "1000 K": 24.5}, "isochoric_specific_heat_at_298_K_J_per_g_K": 0.426, "mean_on_site_force_constant_N_per_m": {"V": 255, "O": 206, "Br": 89}, "rms_displacement_along_one_axis_at_298_K_Å": {"V": 0.078, "O": 0.084, "Br": 0.12}, "rms_displacement_along_one_axis_at_0_K_Å": {"V": 0.04, "O": 0.053, "Br": 0.048}, "rms_displacement_by_axis_at_298_K_Å": {"V": {"a": 0.069, "b": 0.063, "c": 0.099}, "O": {"a": 0.077, "b": 0.064, "c": 0.106}, "Br": {"a": 0.084, "b": 0.162, "c": 0.101}}}, "structure": {"origin_choice": 2, "cell": {"a": 3.418, "b": 3.759, "c": 8.42}, "sites": [["V", "2a", 0.25, 0.25, 0.1069], ["O", "2b", 0.25, 0.75, 0.0401], ["Br", "2b", 0.25, 0.75, 0.6731]], "relaxed_in": "r²SCAN+U+rVV10 (U = 1 eV on V)", "starting_structure": "a measured one from the Crystallography Open Database"}, "ground_state": {"method": "r²SCAN+U+rVV10", "program": "dft", "energy_above_hull_meV_per_atom": 0, "magnetic_order": "antiferromagnetic"}, "notes_on_the_results": {"notes": ["The zone's boundary is listed only where a wave doubles the cell. The softest mode there has 47% of its kinetic energy on Br, 41% on V and 13% on O, and moves the atoms mostly along b.", "The spectrum has no gap wider than 6 cm⁻¹.", "The displacements are rough, since they rest on long waves that slide layers, chains or molecules past one another.", "The forces are those of its calculated antiferromagnetic order at 0 K.", "The remaining notes are on the crystal's structure and ground state.", "In its magnetic order, a distortion strains the crystal by up to 0.4%, which is averaged out in the structure that is given."]}, "run_times": {"this_property": ["r²SCAN+U+rVV10 single point, 49 runs (spin-polarised): from 9 s (12 atoms, 96 k-points) to 35 s (24 atoms, 48 k-points) on 16 vCPUs (AMD EPYC), summing to 17 min.", "PBEsol+U single point, 4 runs (12 atoms, spin-polarised): from 7 s (36 k-points, light settings) to 11 s (48 k-points) on 4 vCPUs (AMD EPYC), summing to 37 s.", "PBEsol+U search for the lowest filling of the orbitals, 2 runs (12 atoms, 12 k-points, spin-polarised, light settings): 4 to 15 s each on 4 vCPUs (AMD EPYC).", "PBEsol+U relaxation, 2 runs (12 atoms, spin-polarised): 13 s (48 k-points, 8 steps) and 13 s (180 k-points, 2 steps) on 16 vCPUs (AMD EPYC).", "PBEsol+U single point with band energies, 2 runs (12 atoms, 180 k-points, spin-polarised): 9 s (bands at 30 k-points) and 15 s (bands at 102 k-points) on 16 vCPUs (AMD EPYC).", "PBEsol+U DFPT permittivity and Born charges with their ground state (12 atoms, 96 k-points, further k-points of its own for the field's response, spin-polarised): 53 s on 16 vCPUs (AMD EPYC).", "phonopy, phonon spectrum and thermal properties from given force constants (6 atoms): 3 s on 4 vCPUs (AMD EPYC).", "phonopy, phonon density of states from given force constants (6 atoms): 3 s on 4 vCPUs (AMD EPYC).", "phonopy, phonon dispersion from given force constants (6 atoms): 3 s on 4 vCPUs (AMD EPYC).", "Together these used 5.0 vCPU-hours."]}}